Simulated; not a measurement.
{"formula": "C4H4F3LiO6S", "space_group": "P2_1/c", "property": "band gap under pressure", "method": {"name": "r²SCAN+rVV10, from cells of slightly less and more volume with the shape and atoms relaxed, at 0 K", "program": "dft", "known_error": "In our tests of r²SCAN on nine mostly stiff crystals without moments, the gap's dE/d ln V was on average 1.0 eV from the measured one and its dE/dP 7 meV per GPa, though a soft crystal's error per GPa can be many times that."}, "notes": ["Its molecules, chains or layers are only weakly bound to one another, so the modulus, and any slope per GPa, is rough.", "The remaining notes are on the crystal's structure and ground state.", "The gap in r²SCAN+rVV10 is typically 20 to 30% too narrow, by our tests."], "caution": "Some of these results are doubtful; see the notes after them.", "structure": {"cell": {"a": 5.084, "b": 10.403, "c": 16.215, "beta": 108.21}, "sites": [["Li", "4e", 0.1205, 0.0913, 0.4053], ["H", "4e", 0.2639, -0.0031, 0.7435], ["H", "4e", 0.2527, 0.6464, 0.7682], ["H", "4e", 0.4292, 0.1245, 0.6459], ["H", "4e", 0.4312, 0.5318, 0.6696], ["C", "4e", 0.1808, 0.6658, 0.4596], ["C", "4e", 0.2916, 0.2175, 0.2785], ["C", "4e", 0.4086, 0.0719, 0.7753], ["C", "4e", 0.4771, 0.6493, 0.7861], ["O", "4e", 0.0917, 0.5913, 0.926], ["O", "4e", 0.2073, 0.662, 0.0777], ["O", "4e", 0.1928, 0.1198, 0.2976], ["O", "4e", 0.2564, 0.1667, 0.8081], ["O", "4e", 0.4367, 0.1576, 0.4941], ["O", "4e", 0.4426, 0.2195, 0.2254], ["S", "4e", 0.2706, 0.668, 0.9963], ["F", "4e", 0.0864, 0.144, 0.0521], ["F", "4e", 0.232, 0.6446, 0.3848], ["F", "4e", 0.3311, 0.5845, 0.5192]], "relaxed_in": "r²SCAN+rVV10", "starting_structure": "a measured one from the Crystallography Open Database"}, "values": {"gap_slope_with_pressure_meV_per_GPa": 58.8, "gap_slope_with_log_volume_eV": -0.79, "least_direct_gap_slope_with_log_volume_eV": -0.79, "hydrostatic_bulk_modulus_GPa": 13.5}, "ground_state": {"method": "r²SCAN+rVV10", "program": "dft", "energy_above_hull_meV_per_atom": 248, "band_gap_eV": 6.78, "magnetic_order": "none"}, "notes_on_the_results": {"notes": ["With 2% less and more volume (steps of 0.02 in ln V), and the shape and atoms relaxed, the pressure changes by +0.30 and −0.24 GPa, which is a bulk modulus of 13.5 GPa. Each 1% of volume changes a by 0.24%, b by 0.27% and c by 0.43%, and the angles too.", "The r²SCAN+rVV10 gap changes by +17 meV when squeezed and by −15 meV when stretched, so dE/d ln V is −0.79 eV and dE/dP is 58.8 meV per GPa.", "The gap stays direct, so the least direct gap has nearly the same slope.", "A slope of under 1 eV in the volume is within the method's error, so even its sign is unsure."]}, "run_times": {"this_property": ["r²SCAN+rVV10 relaxation in a fixed cell, 9 runs (76 atoms, 48 k-points): from 18 s (1 step) to 3.0 min (8 steps) on 16 vCPUs, summing to 14 min.", "r²SCAN+rVV10 single point with band energies, 3 runs (76 atoms, 16 k-points, bands at 48 k-points): 20 to 52 s each on 16 vCPUs, summing to 92 s.", "Together these used 4.3 vCPU-hours."]}}